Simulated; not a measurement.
{"formula": "Na2Li2B2O5", "space_group": "Cmcm", "property": "band gap", "method": {"name": "HSE06, without phonons or spin–orbit coupling, but for the values that name the coupling", "program": "dft"}, "structure": {"cell": {"a": 3.275, "b": 9.978, "c": 13.365}, "sites": [["Na", "4a", 0, 0, 0], ["Na", "4c", 0, 0.1235, 0.25], ["Li", "8f", 0, 0.2899, 0.5688], ["B", "8f", 0, 0.4105, 0.1523], ["O", "4c", 0, 0.3552, 0.25], ["O", "8f", 0, 0.3179, 0.0764], ["O", "8f", 0, 0.4561, 0.6355]], "relaxed_in": "r²SCAN", "starting_structure": "a measured one from the Crystallography Open Database"}, "values": {"band_gap_eV": 6.26, "gap_type": "direct", "valence_top_at": "Γ", "conduction_bottom_at": "Γ", "least_direct_gap_eV": 6.26, "band_gap_with_spin_orbit_eV": 6.26}, "ground_state": {"method": "r²SCAN", "program": "dft", "energy_above_hull_meV_per_atom": 0, "band_gap_eV": 5.12, "magnetic_order": "none"}, "notes_on_the_results": {"notes": ["Spin–orbit coupling doesn't change the gap in r²SCAN on this structure, and so is taken not to change HSE06's."], "on_the_method": {"known_error": "In our tests on 19 crystals other than halides to which it gave over 6 eV, HSE06 missed the measured gap, mostly an edge of absorption, by 0.65 eV on average, and was usually too narrow."}}, "run_times": {"this_property": ["HSE06 single point with band energies (22 atoms, 24 k-points, bands at 4 k-points): 15 s on 16 vCPUs (AMD EPYC).", "r²SCAN+SOC single point with band energies (22 atoms, 48 k-points, with a search for the band edges over many further k-points): 12 s on 16 vCPUs (AMD EPYC).", "Together these used 7.2 vCPU-minutes.", "Of these, the runs added for a study of the band edges with spin–orbit coupling (methods run: r²SCAN+SOC) used 3.2 vCPU-minutes.", "A calculation may also rest on runs that weren't added for it."]}}